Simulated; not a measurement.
{"formula": "TiFeCo2Ir2Al2", "space_group": "P-4m2", "property": "magnetic moments under pressure", "method": {"name": "r²SCAN, from cells of slightly less and more volume with the shape and atoms relaxed, at 0 K", "program": "dft", "known_error": "In our tests of r²SCAN on three strongly magnetic metals, the net moment's fall with pressure was within 12% of the measured one in two of them, but three times too small in YFe₂, and in 29 crystals whose d ln m/d ln V was 1 or more, another meta-GGA found no magnetic order in half, and typically differed by a factor of two in the rest."}, "notes": ["The values leave out spin–orbit coupling.", "The remaining notes are on the crystal's structure and ground state.", "r²SCAN puts the magnetic metals Cr, Fe and Co too low in energy beside many of their compounds, so one that has been made can seem unstable, most of all where that element is among its competing phases.", "r²SCAN can give a metal moments that are too large, or that the real one lacks, and can choose the wrong order."], "values": {"log_moment_slope_with_log_volume": 0.63, "hydrostatic_bulk_modulus_GPa": 211}, "structure": {"cell": {"a": 4.206, "c": 5.913}, "sites": [["Ti", "1a", 0, 0, 0], ["Fe", "1c", 0.5, 0.5, 0.5], ["Co", "2g", 0, 0.5, 0.2607], ["Ir", "2g", 0, 0.5, 0.7496], ["Al", "1b", 0.5, 0.5, 0], ["Al", "1d", 0, 0, 0.5]], "relaxed_in": "r²SCAN", "starting_structure": "a calculated one from the Open Quantum Materials Database"}, "ground_state": {"method": "r²SCAN", "program": "dft", "energy_above_hull_meV_per_atom": 38, "magnetic_order": "ferromagnetic"}, "notes_on_the_results": {"notes": ["With 2% less and more volume (steps of 0.02 in ln V), and the shape and atoms relaxed, in the same magnetic order, the pressure changes by +4.41 and −4.02 GPa, which is a bulk modulus of 211 GPa. Each 1% of volume changes a by 0.33% and c by 0.35%.", "The integral of the spin density's size, which is 0.96 μB per atom, changes by −1.25% when squeezed and by +1.26% when stretched, so d ln m/d ln V is 0.63. The net moment doesn't change."]}, "run_times": {"this_property": ["r²SCAN relaxation in a fixed cell, 5 runs (8 atoms, 810 k-points, spin-polarised): from 18 s (1 step) to 38 s (3 steps) on 16 vCPUs (Intel Xeon), summing to 2.5 min."]}}